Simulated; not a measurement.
{"formula": "V4W5Mo2", "space_group": "C2/m", "property": "optical response and colour of a metal", "method": {"name": "r²SCAN", "program": "dft", "known_error": "In our tests on 21 metals, its reflectance near 633 nm missed the measured one by 4 percentage points in the median, but by 19 to 28 in copper, TiN and AuAl₂, and in an earlier test by 38 in VN."}, "notes": ["The spectrum is that of independent particles, without local fields or spin–orbit coupling. The free electrons' damping isn't calculated, but taken as 0.1 eV. The transitions between bands are smeared by 0.1 eV, and their lifetimes, which would smooth peaks and dips, are left out.", "A reflectance is a flat surface's at normal incidence, and the colour is that of its mirror reflection in daylight. They and ε are means over polarisations. The film is free-standing and has that mean ε, and the sunlight is AM1.5G. The sphere is far smaller than the wavelength, and a value for a range is a mean over photon energy.", "The lowest plasmon is taken as the first energy at which ε₁ rises through zero with an ε₂ under 2, or under 5 if that zero is sharp. The strongest peak of energy loss can lie far higher. Over 8 eV ε₁ often grazes zero, so the plasmon can be many eV wide, and another zero could have counted. Its energy hasn't been tested against measurement."], "values": {"unscreened_plasma_energy_of_free_electrons_eV": 5.8, "least_unscreened_plasma_energy_over_polarisations_eV": 5.01, "polarisation_of_plasmon_and_onset": "in the direction in which the crystal conducts best", "lowest_plasmon_eV": 10.84, "interband_onset_eV": null, "reflectance_percent": {"450 nm": 56, "550 nm": 56, "633 nm": 58, "650 nm": 59}, "permittivity_at_633_nm": {"ε1": -1.3, "ε2": 25}, "interband_ε2": {"0.5 eV": 80, "0.75 eV": 46, "1 eV": 38, "1.25 eV": 36, "1.5 eV": 31, "2 eV": 24, "3 eV": 21, "5 eV": 20}, "plasmonic_quality_−ε1/ε2_at_633_nm": 0.05, "colour_CIELAB": {"L*": 80, "a*": 1, "b*": 1, "C*": 1}, "sunlight_absorbed_by_an_opaque_piece_percent": 35, "daylight_through_a_10_nm_film_percent": 18, "width_of_hyperbolic_range_eV": 0.0, "absorption_of_a_small_sphere_in_water_um2_per_um3": {"400 to 700 nm": 11, "700 to 1350 nm": 4.1}, "mean_interband_ε2_from_800_to_2500_nm": 43}, "structure": {"cell": {"a": 27.793, "b": 4.359, "c": 2.707, "beta": 93.77}, "sites": [["V", "4i", 0.1815, 0, 0.457], ["V", "4i", 0.4558, 0, 0.6337], ["W", "2a", 0, 0, 0], ["W", "4i", 0.273, 0, 0.1837], ["W", "4i", 0.3642, 0, 0.9121], ["Mo", "4i", 0.0906, 0, 0.7268]], "relaxed_in": "r²SCAN", "starting_structure": "a calculated one from the Alexandria database"}, "ground_state": {"method": "r²SCAN", "program": "dft", "energy_above_hull_meV_per_atom": 10, "magnetic_order": "none"}, "notes_on_the_results": {"notes": ["The free electrons' plasma energy is 5.80 eV (6.7 along c, 5.5 along b and 5.0 perpendicular to the bc plane). The plasmon is given for light polarised in the direction in which the crystal conducts best. That polarisation's ε₁ first rises through zero at 2.00 eV, but with an ε₂ of 24 that is too damped to count as a plasmon. The lowest zero that is sharp, or has little loss, is the plasmon at 10.84 eV.", "For light polarised in the direction in which the crystal conducts best, the ε₂ of the transitions between bands is already over 1 at 0.3 eV, the lowest energy that is looked at, so no onset is given. A clear window, in which it stays under 1 just above the plasmon, is looked for only where the plasmon lies under 5 eV.", "At 633 nm, depending on the polarisation, the reflectance runs from 57 to 59%, a contrast of 2 points.", "The absorption of a small sphere of it in water has no strong, clear peak between 0.5 and 5 eV, but rises to 25 μm² per μm³ by 5 eV. The sphere's plasmon needs ε₁ near −3.5 and a small ε₂.", "From 2.77 eV to 3.08 eV, ε₁ is negative for one polarisation and positive for another, and that is the widest of several such stretches. But to count as hyperbolic it has to be larger in size than ε₂ in both, and no such range is 0.05 eV wide. Within that stretch it comes nearest at 2.97 eV, where ε is −0.44 + 21i along a and 0.46 + 20i perpendicular to the ab plane."]}, "run_times": {"this_property": ["r²SCAN single point with independent-particle optics (11 atoms, 384 k-points, 96-point k-mesh for the optics, 183 bands, k·p interpolation between the k-points): 58 s on 16 vCPUs (AMD EPYC)."]}}